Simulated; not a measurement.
{"step": "CH3C(O)2CHC(CH3)O* → CH3C(O)2CHC(CH2)O* + H*", "face": "Ru(10-15)", "about": "Part of a network of reactions for the thermal atomic layer deposition of Ru on itself. The slab was cut from the crystal at rev-vdW-DF2's lattice (a = 2.711, c = 4.276 Å), and is 7.2 Å thick, with its lowest 50% of atoms held. It has narrow (0001) terraces, between steps of both close-packed sorts. In rev-vdW-DF2's tests of this slab with Cl, CO and an adatom, a finer k-mesh than the energies' moved an energy of adsorption by up to 0.01 eV (0.6%), a wider cell (where the site was the same) by 0.01 eV (0.6%), and more held layers by 0.13 eV (7.0%), where the percentages are of those energies' mean size.", "method": "Plane-wave PAW DFT in our DFT code. rev-vdW-DF2 made the structures and vibrations, from starts that learned potentials proposed, and r²SCAN+rVV10, optB88-vdW and RPBE are single points on those structures. optB88-vdW is close kin to rev-vdW-DF2, so their agreement shows little, and RPBE has no dispersion, so it binds large fragments too weakly. A star marks what is adsorbed. Each fragment is alone in its cell on a clean face, where a film that grows is crowded and rough. Energies are electronic, with no zero-point energy unless they say so. The slab is Ru80, with its lowest 40 atoms held, in a cell of 1.35 nm² by 25 Å, with a dipole correction. Its k-mesh is 2×2 shifted for structures and 3×3 for energies, which are extrapolated from a Gaussian smearing of 0.2 eV. Each energy had a search for lower electronic states. rev-vdW-DF2's also tested for a magnet, and the other methods have spin only where it found one. Wavenumbers are with the slab held still, so by the reduced mass the stretch of a bond to one of its atoms is too low, by up to about half where that atom is much the lighter. Reactants and products are each at their lowest found, and apart, from runs that aren't among those timed here. Atoms count as bonded within 1.22 times the sum of their covalent radii plus 0.1 Å, and hollows of different stacking aren't told apart.", "search": "The learned potential PET-MAD began 18 scans and 40 guesses with the bonds half made, and refined the lowest, which it also tried at 24 other places. Another learned potential climbed from 32 copies of the lowest tops. DFT tried 2 of the lowest paths, and a lower one may exist. Moves between sites and conformers are taken to be faster than the step. One calculator jumped between all these structures, which is the likely cause of any warning on its trajectory's energy.", "known_errors": ["Against 15 barriers of small molecules on Ru, Rh, Ir and NiAl, derived from measurements (three are those of functionals that match molecular beams, one of them RPBE), the mean absolute error was 0.41 eV (46% of the mean size) in rev-vdW-DF2, 0.50 (55%) in r²SCAN+rVV10, 0.35 (39%) in optB88-vdW and 0.16 (18%) in RPBE. On average rev-vdW-DF2 put the 7 from the gas 0.56 eV (77%) too low, the 5 splittings on the surface 0.29 eV (31%) too low and the 3 recombinations 0.28 eV (22%) too high. In rev-vdW-DF2, 29 differences between them of over 0.2 eV (0.87 on average) were 58% off, and 86% had the right sign. So rev-vdW-DF2 missed our pass mark (0.2 eV and 25%, with differences under 50% off and 85% right in sign). RPBE met it. Trends between faces are barely tested. No measured case had a halogen, a precursor or a large ligand, or was on Mo or a silicide.", "A random 162 steps were searched again on PET-MAD alone, about three times as hard and from another seed. In rev-vdW-DF2 its top was over 0.1 eV lower (about 14% of a typical barrier) in 24, and that much higher in 11. Only 10 of the lower ones were converged saddles that lead to the products, and those were at most 0.5 eV lower.", "As a test of the program alone, VASP made r²SCAN+rVV10 single points on the same structures for 1099 steps of smaller fragments without spin. Its barriers differed from our DFT code's by a mean 0.004 eV (0.6% of their mean size), and by at most 0.03."], "outcome": "The top is a saddle that was converged on DFT's forces, with a negative curvature along its mode. DFT relaxations from its two sides gave the structures before and after it. Those could stop at 0.05 eV/Å, so either may be a shelf and no true minimum.", "top_above_the_reactants_eV": {"rev-vdW-DF2": 0.2, "r²SCAN+rVV10": 0.17, "optB88-vdW": 0.3, "RPBE": 0.4, "range": "0.23 eV, 86% of their mean size (0.13 eV without RPBE)"}, "reaction_energy_eV": {"rev-vdW-DF2": -0.7, "r²SCAN+rVV10": -0.8, "optB88-vdW": -0.63, "RPBE": -0.52, "range": "0.28 eV, 42% of their mean size (0.17 eV without RPBE)", "signs": "agree"}, "rates": {"about": "By transition-state theory, at kT/h over the highest in free energy of the top and the two sides, with no tunnelling, diffusion or count of equivalent paths. Where two fragments meet, a constant is per site, and is to be multiplied by both coverages. The adsorbate's atoms vibrate harmonically on a rigid slab, with imaginary modes and those under 50 cm⁻¹ raised to that, which understates the entropy of what is loosely bound.", "°C": [200, 300, 400], "forward": {"rev-vdW-DF2_zero_point_change_to_the_top_eV": -0.13, "rev-vdW-DF2_prefactor_over_the_top_at_300_°C_per_s": "1.9e+12", "log10_rate_constant_per_s": {"rev-vdW-DF2": [11.5, 11.7, 11.8], "r²SCAN+rVV10": [11.8, 11.9, 12.0], "optB88-vdW": [10.4, 10.8, 11.0], "RPBE": [9.3, 9.9, 10.3], "range": [2.5, 2.0, 1.7], "range_without_RPBE": [1.4, 1.1, 1.0]}}, "backward": {"rev-vdW-DF2_zero_point_change_to_the_top_eV": -0.01, "rev-vdW-DF2_prefactor_over_the_top_at_300_°C_per_s": "9.2e+12", "log10_rate_constant_per_s": {"rev-vdW-DF2": [3.5, 5.2, 6.4], "r²SCAN+rVV10": [2.7, 4.6, 5.8], "optB88-vdW": [3.1, 4.8, 6.1], "RPBE": [3.2, 5.0, 6.2], "range": [0.8, 0.6, 0.6], "range_without_RPBE": [0.8, 0.6, 0.6]}}}, "in_rev-vdW-DF2": {"apart": {"CH3C(O)2CHC(CH3)O*": "O to 2 Ru (×3); C to 1 Ru", "CH3C(O)2CHC(CH2)O*": "C to 1 Ru (×2); O to 1 Ru; O to 2 Ru (×2)", "H*": "H to 2 Ru"}, "along_the_path": {"before": {"eV_against_the_top_on_the_structures_mesh": -0.13, "parting_C1–H4_Å": 1.15, "bonded": "H to 1 Ru; O to 1 Ru; C to 1 Ru; O to 2 Ru (×2)"}, "top": {"eV_against_the_top_on_the_structures_mesh": 0.0, "parting_C1–H4_Å": 1.45, "bonded": "C to 1 Ru (×2); H to 1 Ru; O to 1 Ru; O to 2 Ru (×2)"}, "after": {"eV_against_the_top_on_the_structures_mesh": -0.61, "parting_C1–H4_Å": 2.4, "bonded": "C to 1 Ru (×2); H to 3 Ru; O to 1 Ru; O to 2 Ru (×2)"}}, "at_the_top": {"bonds_to_the_slab_Å": {"C1–Ru(s)": [2.3], "H4–Ru(s)": [1.72], "O6–Ru(s)": [2.02], "C7–Ru(s)": [2.17], "O14–Ru(s)": [2.05, 2.15], "O15–Ru(s)": [2.08, 2.14]}, "own_bonds_Å": {"C1–C5": 1.48, "C5–O6": 1.33, "C5–C7": 1.46, "C7–C9": 1.53, "C9–C10": 1.53, "C9–O14": 1.42, "C9–O15": 1.43}, "bader_charge_e": -1.54, "bader_charges_e": {"C1": -0.13, "C5": 0.59, "O6": -1.05, "C7": -0.14, "C9": 0.93, "C10": 0.03, "O14": -1.01, "O15": -0.98}, "work_function_eV": {"clean": 4.87, "with_it": 4.5}, "d_band_centre_of_the_bonded_atoms_when_clean_eV": -1.45, "largest_move_of_a_slab_atom_Å": 0.11, "wavenumbers_cm-1": "869i 111 139 175 209 227 236 282 315 337 366 424 434 450 477 504 547 591 641 649 775 794 843 859 887 933 1039 1057 1070 1092 1145 1207 1231 1325 1346 1381 1421 1426 1703 2938 2987 2999 3012 3035 3064", "structure_Å": "C1 0.00 0.00 1.54; H2 -0.55 -0.77 2.09; H3 1.03 0.11 1.90; H4 0.60 -0.71 0.43; C5 -0.76 1.27 1.49; O6 -2.04 1.20 1.82; C7 -0.18 2.59 1.28; H8 -0.72 3.36 1.84; C9 1.34 2.80 1.32; C10 1.91 2.88 2.73; H11 3.00 3.02 2.68; H12 1.70 1.95 3.28; H13 1.47 3.73 3.27; O14 1.94 1.72 0.63; O15 1.62 4.04 0.66; Ru(s) -0.57 -0.12 -0.68; Ru(s) -2.92 1.03 0.01; Ru(s) -0.89 2.61 -0.76; Ru(s) 1.48 1.49 -1.45; Ru(s) 3.83 1.74 -0.17; Ru(s) 1.16 4.20 -1.42; Ru(s) 3.49 4.45 -0.16"}}, "run_times": ["a search for a fragment's poses with the learned potential PET-MAD (95 atoms): 379 s on 16 vCPUs (AMD EPYC).", "a search for a step's saddles with the learned potential PET-MAD (95 atoms): 356 s on 16 vCPUs (AMD EPYC).", "rev-vdW-DF2 search for a saddle and its ends in our DFT code, with the learned potential PET-MAD choosing the steps (95 atoms): 734 s on 16 vCPUs (AMD EPYC).", "rev-vdW-DF2 relaxation of a slab in our DFT code (80 atoms): 45 s on 16 vCPUs (AMD EPYC).", "rev-vdW-DF2 single point on a slab in our DFT code, with a search for lower electronic states, 3 runs (80 to 95 atoms): 31 to 412 s each on 16 vCPUs (AMD EPYC).", "r²SCAN+rVV10 single point on a slab in our DFT code, with a search for lower electronic states, 2 runs (80 to 95 atoms): 170 to 305 s each on 16 vCPUs (AMD EPYC).", "optB88-vdW single point on a slab in our DFT code, with a search for lower electronic states, 2 runs (80 to 95 atoms): 45 to 83 s each on 16 vCPUs (AMD EPYC).", "RPBE single point on a slab in our DFT code, with a search for lower electronic states, 2 runs (80 to 95 atoms): 39 to 60 s each on 16 vCPUs (AMD EPYC).", "searches for saddles and their ends with a learned potential, and not DFT (95 atoms): 20 s on one shared H100.", "rev-vdW-DF2 force constants of an adsorbate by finite differences in our DFT code, 3 runs (95 atoms): 601 to 880 s each on 16 vCPUs (AMD EPYC)."]}